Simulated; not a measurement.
{"formula": "CsNdP4O12", "space_group": "P2_1", "property": "elastic stiffness", "method": {"name": "r²SCAN, from the stresses under strains of about 1% with the atoms relaxed, at 0 K", "program": "our DFT code", "known_error": "In our tests of r²SCAN on semiconductors and insulators without moments, the bulk modulus was typically 6% from the measured one (167 crystals), and the shear modulus 4%, mostly too high (57)."}, "notes": ["The constants are the independent ones, in Voigt's notation, with x along a and y in the plane of a and b.", "The first three moduli are a polycrystal's, as Hill's means of Reuss's and Voigt's bounds, and they give the sound speeds and the Debye temperature. The hydrostatic bulk modulus is a single crystal's, in the limit of zero pressure. The minimum conductivity is Cahill's estimate of what vibrations alone would carry in the same solid fully disordered, at high temperature, and isn't the crystal's.", "An elastically stable crystal can still have unstable vibrations.", "With 4f held in the core, any softening from those electrons' order or their response to a strain is left out. In our tests on 19 such crystals of trivalent lanthanides, eight of them elements, the bulk modulus was typically 4% from the measured one.", "The remaining notes are on the crystal's structure and ground state.", "A real form can lie above another if it is made at high pressure or temperature. DFT can also misrank two forms, as r²SCAN puts rutile above anatase, and hcp Co above bcc.", "Nd is calculated as trivalent, with its 4f electrons held in the core, so their moment and levels are left out. Its PAW file is pslibrary's, regenerated with an added f projector that was set by agreement with VASP.", "The gap in r²SCAN is usually too narrow, but the 4f levels that are left out, above all Pr's and Tb's, can really lie inside a wide gap, and make the real one narrower still."], "values": {"bulk_modulus_GPa": 50.7, "shear_modulus_GPa": 28.6, "young_modulus_GPa": 72.3, "poisson_ratio": 0.26, "elastically_stable": true, "elastic_constants_GPa": {"C11": 97.8, "C12": 35.5, "C13": 27.9, "C22": 90.6, "C23": 33.7, "C33": 78.0, "C44": 34.9, "C55": 26.0, "C66": 28.9, "C15": 2.6, "C25": 9.1, "C35": -1.3, "C46": 4.3}, "density_g_per_cm3": 3.42, "hydrostatic_bulk_modulus_GPa": 50.3, "bulk_modulus_bounds_GPa": [50.3, 51.2], "shear_modulus_bounds_GPa": [28.0, 29.2], "universal_anisotropy_index": 0.24, "bulk_over_shear_modulus": 1.77, "young_moduli_along_x_y_z_GPa": [80.6, 66.8, 62.1], "linear_compressibilities_along_x_y_z_per_TPa": [5.8, 5.97, 8.13], "longitudinal_sound_speed_km_per_s": 5.1, "transverse_sound_speed_km_per_s": 2.89, "mean_sound_speed_km_per_s": 3.22, "debye_temperature_K": 380, "minimum_lattice_thermal_conductivity_W_per_m_K": 0.95}, "structure": {"cell": {"a": 7.165, "b": 9.234, "c": 8.832, "beta": 99.6}, "sites": [["Cs", "2a", 0.1704, 0.0002, 0.1759], ["Nd", "2a", 0.2989, 0.1646, 0.6973], ["P", "2a", 0.1453, 0.5369, 0.5427], ["P", "2a", 0.1927, 0.5919, 0.2267], ["P", "2a", 0.4164, 0.3915, 0.0699], ["P", "2a", 0.4405, 0.773, 0.6256], ["O", "2a", 0.0091, 0.1369, 0.8164], ["O", "2a", 0.0405, 0.1116, 0.4918], ["O", "2a", 0.1579, 0.4004, 0.632], ["O", "2a", 0.225, 0.4653, 0.1099], ["O", "2a", 0.2247, 0.5054, 0.3867], ["O", "2a", 0.2919, 0.6467, 0.6386], ["O", "2a", 0.3455, 0.702, 0.2335], ["O", "2a", 0.3466, 0.9157, 0.5937], ["O", "2a", 0.36, 0.3194, 0.9204], ["O", "2a", 0.4244, 0.9972, 0.9087], ["O", "2a", 0.4216, 0.2198, 0.4696], ["O", "2a", 0.4532, 0.2671, 0.198]], "relaxed_in": "r²SCAN", "starting_structure": "a calculated one from the Materials Project"}, "ground_state": {"method": "r²SCAN", "program": "our DFT code", "energy_above_hull_meV_per_atom": 7, "magnetic_order_without_4f_moments": "none"}, "notes_on_the_results": {"notes": ["The remaining notes are on the crystal's structure and ground state.", "The crystal lies 7 meV per atom above another structure of this formula, a measured one (COD 1541197) in space group P2_1/c."]}, "run_times": {"this_property": ["Our DFT code, r²SCAN relaxation in a fixed cell for the elastic constants, 9 runs (36 atoms, 36 k-points): from 23 s (3 steps) to 1.7 min (8 steps) on 16 vCPUs (AMD EPYC), summing to 11 min."]}}